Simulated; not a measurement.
{"formula": "Cr2MnCo", "space_group": "F-43m", "property": "magnetic ground state among collinear orders", "method": {"name": "r²SCAN", "program": "dft", "known_error": "On metals of V to Ni other than oxides and halides in our tests, it told rightly whether a magnet has a net moment or is an antiferromagnet in 82 of 96, made strong magnets' net moments 14% too large on average, and gave moments to 13 of 22 that have no magnetic order. Its competing phases and elements may have used any of our builds. Put on one zero, their energies agreed within 0.13 meV per atom in nine of ten, but about one magnetic run in fifty ended in another state."}, "notes": ["The moments are spins alone, and a site's is that within a sphere whose radius is about 0.4 of its atom's shortest bond.", "A label such as Cr1 counts that element's sites, in the structure's order.", "The polarisation is averaged over about 0.1 eV.", "Moments that are too large can reverse the polarisation's sign, as they do in iron.", "r²SCAN puts the magnetic metals Cr, Fe and Co too low in energy beside many of their compounds, so one that has been made can seem unstable, most of all where that element is among its competing phases.", "In our tests r²SCAN made most magnetic metals' net moments too large, a few by over half. A weak moment can be several times too large, and even a large one may not be real.", "r²SCAN's large moments on Cr made several metals' volumes over 5% too large in our tests."], "caution": "Some of these results are doubtful; see the notes after them.", "structure": {"cell": {"a": 5.842}, "sites": [["Cr", "4a", 0, 0, 0], ["Cr", "4c", 0.25, 0.25, 0.25], ["Mn", "4b", 0.5, 0.5, 0.5], ["Co", "4d", 0.75, 0.75, 0.75]], "relaxed_in": "r²SCAN", "starting_structure": "a calculated one from the Open Quantum Materials Database"}, "values": {"magnetic_order": "ferrimagnetic", "kind_of_order_is_decided_in_this_method": true, "net_moment_μB_per_formula_unit": 4.07, "magnetisation_T": 0.95, "site_moments_μB": {"Cr1": 2.5, "Cr2": -2.68, "Mn": 3.25, "Co": 1.25}, "spin_polarisation_at_fermi_level_percent": 87, "list_of_orders": [{"order": "the ground state's order (spins opposed in all of the Cr1–Cr2 pairs at 2.53 Å, none of the Co–Cr1 pairs at 2.53 Å and all of the Cr2–Mn pairs at 2.53 Å)", "energy_meV_per_magnetic_atom": 0}, {"order": "spins opposed in 3/4 of the Cr1–Cr2 pairs at 2.53 Å, 3/4 of the Co–Cr1 pairs at 2.53 Å and 3/4 of the Cr2–Mn pairs at 2.53 Å (1.6 μB on Co)", "energy_meV_per_magnetic_atom": 196}, {"order": "spins opposed in 3/4 of the Cr1–Cr2 pairs at 2.53 Å, 1/4 of the Co–Cr1 pairs at 2.53 Å and 3/4 of the Cr2–Mn pairs at 2.53 Å", "energy_meV_per_magnetic_atom": 257}, {"order": "Cr opposed to Mn and Co (spins opposed in none of the Cr1–Cr2 pairs at 2.53 Å, all of the Co–Cr1 pairs at 2.53 Å and all of the Cr2–Mn pairs at 2.53 Å)", "energy_meV_per_magnetic_atom": 302}]}, "ground_state": {"method": "r²SCAN", "program": "dft", "energy_above_hull_meV_per_atom": 120}, "notes_on_the_results": {"notes": ["By their coarse meshes of k-points, the list's energies can be several meV off.", "Spins are opposed in all of the Cr1–Cr2 pairs at 2.53 Å and in all of the Cr2–Mn pairs at 2.53 Å.", "This is the lowest state found from 20 collinear starts. The list's distances and energies, per Cr or Mn or Co atom, are from rougher runs with fewer k-points, on the structure relaxed from parallel spins. Some spins of a parallel start turned over by themselves, so there is no relaxed parallel state to compare with. The list leaves out further states, from +270 up."]}}